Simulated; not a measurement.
{"formula": "Ag2BrF2", "space_group": "Immm", "property": "optical response and colour of a metal", "method": {"name": "r²SCAN", "program": "dft", "known_error": "In our tests on 21 metals, its reflectance near 633 nm missed the measured one by 4 percentage points in the median, but by 19 to 28 in copper, TiN and AuAl₂, and in an earlier test by 38 in VN."}, "notes": ["The spectrum is that of independent particles, without local fields or spin–orbit coupling. The free electrons' damping isn't calculated, but taken as 0.1 eV. The transitions between bands are smeared by 0.1 eV, and their lifetimes, which would smooth peaks and dips, are left out.", "A reflectance is a flat surface's at normal incidence, and the colour is that of its mirror reflection in daylight. They and ε are means over polarisations. The film is free-standing and has that mean ε, and the sunlight is AM1.5G. The sphere is far smaller than the wavelength, and a value for a range is a mean over photon energy. The dip is the lowest clear local minimum from 390 to 750 nm, and its place is only rough.", "r²SCAN puts the filled d bands of Ag too high, so any transitions from them begin too low, in a true metal by some tenths of an eV.", "The lowest plasmon is taken as the first energy at which ε₁ rises through zero with an ε₂ under 2, or under 5 if that zero is sharp. The strongest peak of energy loss can lie far higher."], "caution": "The crystal's structure or ground state is in some doubt; see the notes after the results.", "structure": {"cell": {"a": 3.627, "b": 4.589, "c": 12.018}, "sites": [["Ag", "4i", 0, 0, 0.1599], ["Br", "2b", 0, 0.5, 0.5], ["F", "4j", 0.5, 0, 0.2735]], "relaxed_in": "r²SCAN", "starting_structure": "a guess, made by putting other elements into another crystal's structure, and relaxing or resizing it with learned potentials"}, "values": {"unscreened_plasma_energy_of_free_electrons_eV": 2.78, "least_unscreened_plasma_energy_over_polarisations_eV": 0.55, "polarisation_of_plasmon_and_onset": "along a", "lowest_plasmon_eV": 2.81, "interband_onset_eV": 0.48, "width_of_clear_window_above_plasmon_eV": 0.8, "reflectance_percent": {"450 nm": 27, "550 nm": 50, "633 nm": 56, "650 nm": 56}, "permittivity_at_633_nm": {"ε1": -3.7, "ε2": 2.2}, "dip_in_reflectance": {"wavelength_nm": 390, "reflectance_percent": 3}, "interband_ε2": {"0.5 eV": 0.96, "0.75 eV": 3.5, "1 eV": 7.3, "1.25 eV": 5.0, "1.5 eV": 5.9, "2 eV": 1.6, "3 eV": 0.13, "5 eV": 1.2}, "plasmonic_quality_−ε1/ε2_at_633_nm": 1.7, "colour_CIELAB": {"L*": 76, "a*": -7, "b*": 29, "C*": 30}, "sunlight_absorbed_by_an_opaque_piece_percent": 58, "daylight_through_a_10_nm_film_percent": 88, "width_of_hyperbolic_range_eV": 1.78, "absorption_of_a_small_sphere_in_water_um2_per_um3": {"400 to 700 nm": 35, "700 to 1350 nm": 4.3}, "mean_interband_ε2_from_800_to_2500_nm": 5.1}, "ground_state": {"method": "r²SCAN", "program": "dft", "energy_above_hull_meV_per_atom": 4, "magnetic_order": "none"}, "notes_on_the_results": {"notes": ["The free electrons' plasma energy is 2.78 eV (4.6 along a, 0.5 along b and 1.4 along c). The plasmon is given for light polarised along a, where the crystal conducts best. With the transitions between bands, the lowest plasmon lies at 2.81 eV, where that polarisation's ε₁ rises through zero and ε₂, with the free electrons' part, is 0.25. By axis, the lowest plasmons are: 2.81 eV along a, 0.26 eV along b and 2.83 eV (a zero at 0.38 eV is too damped) along c.", "Up to 8 eV, the mean ε₂ of the transitions between bands has local peaks of 7.9 at 1.0 eV, 9.8 at 1.7 eV and 0.82 at 3.8 eV. For light polarised along a, the ε₂ of the transitions between bands first reaches 1 at 0.48 eV. It stays under 1 from the plasmon up to 3.61 eV, which is a clear window of 0.80 eV.", "At 633 nm, by axis, ε is −3.6 + 0.78i along a, 2.8 + 0.15i along b and −10 + 5.6i along c. Depending on the polarisation, it reflects 84% along a, 6% along b and 77% along c, a contrast of 78 points.", "Between 0.5 and 5 eV, a small sphere of it in water absorbs with its most prominent peak at 1.96 eV, where its cross-section for each volume is 94 μm² per μm³ and ε is −3.6 + 0.79i for the polarisation that absorbs most. The sphere's plasmon needs ε₁ near −3.5 and a small ε₂.", "From 0.96 eV to 2.74 eV the crystal is hyperbolic: ε₁ is negative for one polarisation and positive for another, and in both larger in size than ε₂. The loss matters least at 1.80 eV, where ε is −5.4 + 0.68i along a, 2.6 + 0.22i along b and −13 + 20i along c. Its lower end is set by the negative ε₁, and just beyond it ε is −19 + 19i along a. Its upper end is set by the negative ε₁, and just beyond it ε is −0.23 + 0.24i along a. The next widest such range is from 0.30 to 0.82 eV.", "The remaining notes are on the crystal's structure and ground state.", "Learned potentials relaxed some other structures of this formula and put them higher, and DFT didn't calculate them, so one may still be lower.", "By the formula's charges, there are holes on its Ag or its anions, which r²SCAN may spread too far. So the real crystal may have moments or a gap, as most other salts with such holes do in our calculations."]}, "run_times": {"this_property": ["r²SCAN single point with independent-particle optics (5 atoms, 576 k-points, 60 bands, k·p interpolation between the k-points): 28 s on 4 vCPUs (AMD EPYC)."]}}